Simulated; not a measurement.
{"formula": "C12H12F4O8Zn", "space_group": "P-1", "property": "large polarons", "method": {"name": "r²SCAN+rVV10, by Fröhlich's model and Feynman's solution of it, from the band masses, the Born charges and the vibrations at Γ, with the response to a field in r²SCAN", "program": "dft", "known_error": "In our tests on six simple semiconductors and halides, the electrons' coupling lay within 20% of the value that follows from measurements in five (listed by Devreese, arXiv:cond-mat/0004497) and was half of it in CuCl (whose measured phonon we took from memory), and holes, edges of d or f bands and compounds of Pb, Bi or Po weren't tested."}, "notes": ["Masses are in electron masses, at the polar phonons' energy from each band edge, and α is the Fröhlich coupling. The model leaves out short-range forces, which can trap a carrier whatever its α.", "Here k is in the reciprocal vectors of the cell that is given.", "The remaining notes are on the crystal's structure and ground state.", "The gap in r²SCAN+rVV10 is typically 20 to 30% too narrow, by our tests."], "values": {"electron_frohlich_coupling": 4.34, "electron_polaron_binding_meV": 250, "electron_polaron_mass_m_e": null, "hole_frohlich_coupling": 10.8, "hole_polaron_binding_meV": null, "hole_polaron_mass_m_e": null, "mean_longitudinal_polar_phonon_meV": 55}, "structure": {"cell": {"a": 4.99, "b": 8.788, "c": 9.176, "alpha": 116.73, "beta": 97.67, "gamma": 93.47}, "sites": [["Zn", "1a", 0, 0, 0], ["H", "2i", 0.0239, 0.2919, 0.7872], ["H", "2i", 0.1002, 0.0764, 0.6997], ["H", "2i", 0.0939, 0.2974, 0.043], ["H", "2i", 0.3904, 0.7977, 0.1329], ["H", "2i", 0.3979, 0.9267, 0.3489], ["H", "2i", 0.4829, 0.0779, 0.1873], ["C", "2i", 0.0056, 0.1718, 0.7955], ["C", "2i", 0.1961, 0.6723, 0.7674], ["C", "2i", 0.2906, 0.8941, 0.2245], ["C", "2i", 0.3505, 0.583, 0.6289], ["C", "2i", 0.3704, 0.6362, 0.5087], ["C", "2i", 0.4835, 0.4443, 0.6169], ["O", "2i", 0.0459, 0.5819, 0.8042], ["O", "2i", 0.1554, 0.197, 0.9521], ["O", "2i", 0.2333, 0.8362, 0.8364], ["O", "2i", 0.2976, 0.0452, 0.2013], ["F", "2i", 0.2401, 0.7651, 0.5091], ["F", "2i", 0.4839, 0.3909, 0.7318]], "relaxed_in": "r²SCAN+rVV10", "starting_structure": "a measured one from the Crystallography Open Database"}, "ground_state": {"method": "r²SCAN+rVV10", "program": "dft", "energy_above_hull_meV_per_atom": 269, "magnetic_order": "none"}, "notes_on_the_results": {"notes": ["ε∞ is 2.49 and ε₀ is 3.55, and 1/ε∞ − 1/ε₀, as a mean over directions, is 0.119. The longitudinal polar modes that screen most lie between 17 and 203 meV. One mean stands for them only roughly.", "Electrons, at the zone-boundary point k = (0.5, −0.5, 0): the conductivity mass is 3.9, and α uses ⟨√m⟩² = 4.0. Summed over the polar modes, α is 4.34, and with a mean phonon of 54 meV the length √(ħ/2mω) is 4.2 Å. The polaron is bound by 250 meV, and its mass is 16. With the band's anisotropy, the coupling adds to the polaron's mass, to first order, as α = 5.64 would in a round band. By direction and band, the masses run from about 1.5 to 19 or more, so one mass stands for them only roughly. The polaron's mass counts as no value, since at so strong a coupling it rises steeply with any error in α, and the carrier may trap itself. Many carriers would lie further from the edge than the band was followed, so the conductivity mass and the polaron's mass are rough.", "Holes, at the zone-boundary point k = (0.5, 0.5, −0.5): the conductivity mass is 30, and α uses ⟨√m⟩² = 25. Summed over the polar modes, α is 10.79, and with a mean phonon of 55 meV the length √(ħ/2mω) is 1.7 Å. The polaron is bound by 831 meV, and its mass is 9100. With the band's anisotropy, the coupling adds to the polaron's mass, to first order, as α = 14.98 would in a round band. By direction and band, the masses run from about 7.6 to 200 or more, so one mass stands for them only roughly. The polaron's binding and mass count as no value, since so strongly coupled a carrier may well trap itself and hop, which a large polaron's model doesn't describe. Many carriers would lie further from the edge than the band was followed, so the conductivity mass and the polaron's mass are rough.", "Each band within 0.12 eV of an edge is calculated out to 0.4 Å⁻¹ from it, and interpolated smoothly between the calculated directions. The conductivity mass is from the carriers' mean squared speed in those bands, by Boltzmann's weights. Their kT is set to two fifths of the phonons' energy, so that a parabolic band's current would be carried at that energy.", "For the coupling and the range of masses, a band is taken as a parabola in each direction, which understates α and the polaron's mass where it flattens further out. Where it doesn't reach the phonons' energy, the parabola is fitted where it comes nearest to that, and is rough. In the coupling, a split-off band counts by its Boltzmann factor at 300 K, or is left out if it's over 0.04 eV away and flat in some direction. A polaron's mass is the conductivity mass times the factor that Feynman's whole solution gives for the ellipsoid that best fits its band.", "The remaining notes are on the crystal's structure and ground state.", "Its volume ends 6% smaller than in the measured structure from which it began. The calculation leaves out thermal and zero-point expansion."]}, "run_times": {"this_property": ["r²SCAN+rVV10 finite-difference Γ-point phonons with their ground state (37 atoms, 36 k-points): 5.5 min on 16 vCPUs (AMD EPYC).", "r²SCAN DFPT permittivity and Born charges with their ground state (37 atoms, 36 k-points, further k-points of its own for the field's response): 37 s on 16 vCPUs (Intel Xeon).", "r²SCAN+rVV10 single point with band energies, 2 runs (37 atoms, 36 k-points, bands at 189 k-points): 11 to 19 s each on 16 vCPUs.", "Together these used 1.8 vCPU-hours."]}}